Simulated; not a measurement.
{"material": "amorphous B₀.₉Ti₀.₁O₁.₅₅ on monolayer MoS₂", "family": "amorphous insulators on monolayer channels", "design": {"channel": "MoS2", "host": "B", "guest": "Ti", "share": 0.1, "nitrogen": 0}, "what": "one periodic stack of amorphous B₀.₉Ti₀.₁O₁.₅₅ and monolayer MoS₂, with two interfaces", "formula": "Mo12Ti5B50H8O89S24", "method": "A stack is periodic, with one perfect trigonal prismatic sheet of 12 formula units between the two faces of a film of the insulator. The film was melted and quenched alone by the learned potential PET-MAD, with every mass set to 25 u, and four hydrogens on each face, which extra anions balance (two H₂O in an oxide). Restraints kept it within 21 Å, the anions apart, and each hydrogen on an anion near its face. That potential, with D3's dispersion, laid the sheet on the film and set the stack's height. Then r²SCAN+rVV10 relaxed its atoms for up to about eight steps at Γ, and r²SCAN at one other k-point lined up the sheet and the film's middle by the potentials at their atoms. The insulator's edges are medians over 6 cells of the glass alone, which PET-MAD quenched and r²SCAN relaxed. They are from PBE0 with 1/ε∞ of exact exchange, in one snapshot of PET-MAD's zero-point and 300 K vibrations. The sheet is cut from the 2H crystal, as r²SCAN+rVV10 relaxes that. Its edges are the free sheet's in HSE06, each moved as spin–orbit coupling moves r²SCAN's. The code is our DFT code, but for the crystal, the spin–orbit shifts and the glass's ε∞, which are VASP's.", "check_against_measurements": {"summary": "This method failed its check, against 20 barriers for holes by photoemission on MoS₂ and WS₂ of one or more layers. A change of insulator was 1.31 eV off (root mean square), where 0.5 was allowed and predicting no change gives 1.28. The values were 1.0 eV off, and the worst, one each of TiO₂ and ZnO, 2.5 eV. Three changes of channel on silica were 0.95 eV off, against 0.57. Six conduction edges by internal photoemission were from 0.4 eV too low to 1.4 eV too high. These figures are from before hydrogen was tethered to the anions in the melt. The channel's gap, which the barrier for electrons subtracts, is unchecked, as are the density, the permittivity and the bonds.", "properties": {}}, "caveats": ["The barriers rest on the dipoles of the film's faces, which the potential and the assumed amount of hydrogen set, and the standard errors leave that out. The potential feels no long-range field, and nothing keeps a film unpolarised. So a stack's barriers are for the film's middle, between faces whose own can differ by 2 eV. An insulator that is grown on a sheet may meet it quite differently, and its screening of the sheet's gap isn't included.", "A stack has a gap if r²SCAN gives it over 0.3 eV at its one k-point. The others are averaged in, and the mean is unsound if they are the majority.", "By our own rule, a cell is partly crystallised if its cations' strongest Bragg peak is over half a perfect crystal's. Glassy ones have 0.15 to 0.4 of it, and some lie between.", "The hybrid's gaps of these glasses can miss those of real films by about 2 eV either way. Silica's is 9.9 eV against a measured 8.9 (Afanas'ev and Stesmans, 2000).", "The quick quench leaves defects in some films, such as molecules of water, or silicon with under four anions."], "this_stack": {"electron_barrier_ev": 2.33, "hole_barrier_ev": 4.254, "r2scan_gap_at_one_k_point_ev": 2.126}, "mean_of_all_stacks": {"electron_barrier_ev": 2.406, "hole_barrier_ev": 4.178, "percent_with_a_gap": 93.75}, "partly_crystallised": false, "strongest_bragg_peak_of_the_cations": 0.143, "closest_pair_across_without_hydrogen": {"atoms": "S–B", "angstrom": 3.08}, "hydrogens_on_no_anion": 0, "oxygens_with_two_or_more_hydrogens": 1, "quench_ps": 14.7, "structure_from_learned_potential": {"lattice_angstrom": [[11.0, 0.0, 0.0], [-5.5, 9.526, 0.0], [0.0, 0.0, 27.013]], "sites_fractional": [["Mo", 0.1573, 0.6613, 0.0563], ["S", 0.8234, 0.3278, 0.9988], ["S", 0.8237, 0.328, 0.114], ["Mo", 0.3251, 0.9958, 0.0566], ["S", 0.9909, 0.6611, 0.9989], ["S", 0.9907, 0.6613, 0.1139], ["Mo", 0.1583, 0.1619, 0.0563], ["S", 0.8237, 0.828, 0.9993], ["S", 0.8242, 0.8281, 0.1135], ["Mo", 0.3246, 0.4947, 0.0562], ["S", 0.9909, 0.1614, 0.9991], ["S", 0.9913, 0.162, 0.1135], ["Mo", 0.4919, 0.8281, 0.0567], ["S", 0.157, 0.4944, 0.9989], ["S", 0.1577, 0.4955, 0.1135], ["Mo", 0.4911, 0.3278, 0.0564], ["S", 0.1574, 0.9945, 0.9992], ["S", 0.1577, 0.9954, 0.114], ["Mo", 0.6574, 0.6605, 0.0566], ["S", 0.3249, 0.3282, 0.9986], ["S", 0.3247, 0.3286, 0.1139], ["Mo", 0.8236, 0.9945, 0.0565], ["S", 0.4922, 0.6616, 0.9991], ["S", 0.4908, 0.6611, 0.1143], ["Mo", 0.6571, 0.1613, 0.0565], ["S", 0.325, 0.8288, 0.9993], ["S", 0.3246, 0.8286, 0.1139], ["Mo", 0.8236, 0.4942, 0.0564], ["S", 0.4912, 0.1617, 0.9988], ["S", 0.4914, 0.1622, 0.1141], ["Mo", 0.9907, 0.8277, 0.0564], ["S", 0.6573, 0.4943, 0.9988], ["S", 0.6572, 0.494, 0.1142], ["Mo", 0.9903, 0.3283, 0.0563], ["S", 0.6575, 0.9948, 0.9991], ["S", 0.6579, 0.9954, 0.1142], ["O", 0.6818, 0.27, 0.3809], ["O", 0.755, 0.1739, 0.5534], ["B", 0.8448, 0.161, 0.5219], ["O", 0.8597, 0.7601, 0.8228], ["B", 0.1942, 0.8495, 0.775], ["O", 0.4072, 0.4703, 0.6003], ["O", 0.3382, 0.1552, 0.4619], ["O", 0.4283, 0.378, 0.4276], ["O", 0.3761, 0.5645, 0.4359], ["O", 0.3146, 0.7598, 0.3091], ["O", 0.2828, 0.458, 0.842], ["B", 0.4135, 0.2963, 0.4675], ["O", 0.6436, 0.6228, 0.5787], ["O", 0.1601, 0.4213, 0.2267], ["O", 0.6332, 0.1396, 0.2603], ["B", 0.9215, 0.9821, 0.6004], ["B", 0.5102, 0.5991, 0.5844], ["O", 0.8217, 0.8486, 0.341], ["B", 0.5325, 0.7622, 0.756], ["O", 0.8435, 0.6049, 0.5988], ["B", 0.8427, 0.6454, 0.852], ["O", 0.7892, 0.1025, 0.6628], ["O", 0.2542, 0.0947, 0.3246], ["O", 0.828, 0.6727, 0.4875], ["B", 0.8338, 0.4784, 0.7925], ["O", 0.9898, 0.9455, 0.567], ["O", 0.8465, 0.7009, 0.8993], ["B", 0.2724, 0.5742, 0.8572], ["O", 0.1128, 0.6829, 0.2326], ["B", 0.3837, 0.8033, 0.3558], ["B", 0.8163, 0.786, 0.4735], ["O", 0.8904, 0.3945, 0.7869], ["O", 0.8015, 0.5653, 0.3507], ["O", 0.4877, 0.3611, 0.5098], ["O", 0.884, 0.3592, 0.3065], ["B", 0.0163, 0.8676, 0.4212], ["B", 0.8657, 0.8148, 0.8703], ["B", 0.4381, 0.7561, 0.2982], ["O", 0.8993, 0.9442, 0.7268], ["B", 0.6006, 0.712, 0.2558], ["O", 0.1776, 0.5186, 0.7512], ["O", 0.3876, 0.1306, 0.8131], ["O", 0.8899, 0.941, 0.8855], ["O", 0.1908, 0.6129, 0.8322], ["O", 0.6367, 0.4, 0.5783], ["B", 0.81, 0.5693, 0.708], ["O", 0.3346, 0.6352, 0.9005], ["Ti", 0.589, 0.1099, 0.5873], ["B", 0.2736, 0.4187, 0.6178], ["B", 0.2862, 0.0299, 0.4861], ["O", 0.1936, 0.4765, 0.6044], ["O", 0.3219, 0.9334, 0.471], ["B", 0.7201, 0.1713, 0.6805], ["B", 0.0356, 0.5204, 0.4496], ["O", 0.4769, 0.7366, 0.7971], ["Ti", 0.8122, 0.1884, 0.2784], ["O", 0.2514, 0.0542, 0.8865], ["B", 0.1731, 0.6139, 0.7821], ["O", 0.4828, 0.7288, 0.256], ["B", 0.2504, 0.4961, 0.4606], ["O", 0.4004, 0.0916, 0.26], ["B", 0.884, 0.9894, 0.3323], ["B", 0.6941, 0.908, 0.501], ["O", 0.8839, 0.5307, 0.6773], ["B", 0.9356, 0.6582, 0.4685], ["O", 0.7621, 0.6565, 0.693], ["O", 0.4927, 0.9208, 0.5957], ["O", 0.5239, 0.0628, 0.4218], ["Ti", 0.8412, 0.4245, 0.3611], ["O", 0.2256, 0.3024, 0.6469], ["B", 0.4637, 0.5154, 0.4214], ["O", 0.9539, 0.55, 0.4811], ["O", 0.7027, 0.7928, 0.4891], ["O", 0.811, 0.0541, 0.3187], ["O", 0.1671, 0.5541, 0.4633], ["O", 0.8109, 0.8803, 0.6258], ["O", 0.502, 0.0765, 0.3357], ["B", 0.0605, 0.4482, 0.616], ["O", 0.1022, 0.0581, 0.7764], ["B", 0.1282, 0.3809, 0.7429], ["O", 0.2178, 0.8905, 0.8232], ["O", 0.8101, 0.0389, 0.4971], ["O", 0.5902, 0.7891, 0.7126], ["B", 0.5136, 0.8346, 0.5649], ["O", 0.571, 0.891, 0.5193], ["B", 0.0769, 0.0559, 0.2302], ["B", 0.8453, 0.827, 0.225], ["B", 0.2731, 0.0667, 0.277], ["O", 0.3394, 0.8336, 0.3972], ["O", 0.1788, 0.9806, 0.5197], ["B", 0.1848, 0.0487, 0.7391], ["O", 0.1554, 0.7157, 0.7605], ["B", 0.227, 0.2608, 0.694], ["O", 0.1194, 0.1595, 0.521], ["B", 0.9064, 0.0507, 0.8552], ["O", 0.4774, 0.3998, 0.8448], ["O", 0.4831, 0.1694, 0.5543], ["O", 0.6059, 0.6194, 0.2879], ["B", 0.9079, 0.1825, 0.6354], ["B", 0.7064, 0.5432, 0.5845], ["O", 0.8742, 0.723, 0.2322], ["O", 0.9149, 0.8884, 0.4428], ["B", 0.2864, 0.0274, 0.8408], ["O", 0.7061, 0.7954, 0.2246], ["B", 0.3853, 0.4314, 0.8438], ["O", 0.0244, 0.7515, 0.4333], ["O", 0.4797, 0.7041, 0.5795], ["O", 0.9786, 0.2719, 0.514], ["O", 0.1609, 0.0038, 0.2449], ["O", 0.9604, 0.3237, 0.6361], ["O", 0.9284, 0.2217, 0.227], ["B", 0.5139, 0.1061, 0.2857], ["B", 0.9147, 0.5591, 0.6274], ["O", 0.505, 0.7969, 0.3444], ["O", 0.0246, 0.5488, 0.6084], ["O", 0.2217, 0.3369, 0.7332], ["O", 0.887, 0.0319, 0.8053], ["O", 0.6227, 0.1756, 0.651], ["O", 0.114, 0.9598, 0.3894], ["B", 0.9626, 0.0103, 0.7702], ["O", 0.0289, 0.0707, 0.3334], ["Ti", 0.7049, 0.6583, 0.3451], ["O", 0.9821, 0.4618, 0.4047], ["B", 0.1291, 0.0411, 0.3496], ["O", 0.7503, 0.2331, 0.7259], ["B", 0.5318, 0.3101, 0.5473], ["B", 0.397, 0.9438, 0.4298], ["O", 0.584, 0.6035, 0.3964], ["B", 0.0725, 0.2803, 0.2265], ["O", 0.8369, 0.5254, 0.8401], ["B", 0.0968, 0.0328, 0.5359], ["O", 0.1345, 0.1983, 0.2266], ["O", 0.9394, 0.9677, 0.2187], ["O", 0.9659, 0.1221, 0.6072], ["O", 0.9872, 0.2843, 0.7394], ["O", 0.2338, 0.1416, 0.7008], ["O", 0.9351, 0.1738, 0.8757], ["B", 0.5709, 0.1375, 0.3789], ["O", 0.2149, 0.3729, 0.4842], ["B", 0.0992, 0.266, 0.5065], ["O", 0.7828, 0.524, 0.7558], ["O", 0.2055, 0.9374, 0.7371], ["Ti", 0.7638, 0.8198, 0.6882], ["B", 0.8759, 0.3035, 0.7499], ["H", 0.1687, 0.7079, 0.2628], ["H", 0.9708, 0.7417, 0.2329], ["H", 0.1136, 0.4763, 0.2279], ["H", 0.1798, 0.7392, 0.2076], ["H", 0.1778, 0.9715, 0.9021], ["H", 0.9463, 0.1752, 0.9111], ["H", 0.3264, 0.7168, 0.9072], ["H", 0.4268, 0.225, 0.827]]}, "structure_after_r2scan": {"lattice_angstrom": [[11.0, 0.0, 0.0], [-5.5, 9.526, 0.0], [0.0, 0.0, 27.013]], "sites_fractional": [["Mo", 0.1485, 0.6554, 0.0576], ["S", 0.8148, 0.3217, 0.0001], ["S", 0.8155, 0.3222, 0.116], ["Mo", 0.3159, 0.9893, 0.0578], ["S", 0.9818, 0.6546, 0.9999], ["S", 0.9822, 0.6558, 0.1154], ["Mo", 0.1495, 0.156, 0.0573], ["S", 0.814, 0.8218, 0.0004], ["S", 0.8156, 0.8213, 0.1152], ["Mo", 0.3154, 0.4887, 0.0578], ["S", 0.9815, 0.1556, 0.0002], ["S", 0.9832, 0.156, 0.1152], ["Mo", 0.4827, 0.8218, 0.0583], ["S", 0.1485, 0.4885, 0.9998], ["S", 0.1487, 0.4896, 0.1153], ["Mo", 0.4822, 0.322, 0.0578], ["S", 0.1488, 0.9883, 0.9997], ["S", 0.1486, 0.9891, 0.1151], ["Mo", 0.6484, 0.6547, 0.0582], ["S", 0.3163, 0.3229, 0.9996], ["S", 0.3154, 0.3219, 0.1155], ["Mo", 0.815, 0.9886, 0.0581], ["S", 0.4831, 0.6554, 0.0005], ["S", 0.4817, 0.6546, 0.1161], ["Mo", 0.6486, 0.1551, 0.0582], ["S", 0.3164, 0.8225, 0.0002], ["S", 0.3152, 0.8222, 0.1157], ["Mo", 0.8153, 0.4886, 0.0579], ["S", 0.4828, 0.1556, 0.0], ["S", 0.4818, 0.1555, 0.1159], ["Mo", 0.9818, 0.8217, 0.0574], ["S", 0.649, 0.4889, 0.0], ["S", 0.6486, 0.488, 0.1159], ["Mo", 0.982, 0.3226, 0.0579], ["S", 0.6486, 0.9885, 0.0003], ["S", 0.649, 0.9887, 0.1162], ["O", 0.6808, 0.2496, 0.3826], ["O", 0.7577, 0.1787, 0.5511], ["B", 0.8477, 0.163, 0.5206], ["O", 0.8765, 0.7916, 0.8234], ["B", 0.1689, 0.8596, 0.7766], ["O", 0.4095, 0.4763, 0.5984], ["O", 0.3396, 0.1501, 0.4601], ["O", 0.4166, 0.3698, 0.424], ["O", 0.3844, 0.5679, 0.4372], ["O", 0.3132, 0.7433, 0.3087], ["O", 0.2812, 0.4769, 0.8424], ["B", 0.4104, 0.2917, 0.464], ["O", 0.648, 0.6299, 0.5799], ["O", 0.1775, 0.3965, 0.225], ["O", 0.6438, 0.1184, 0.2602], ["B", 0.9253, 0.9958, 0.6002], ["B", 0.5149, 0.6067, 0.5849], ["O", 0.8279, 0.8278, 0.3427], ["B", 0.5164, 0.7557, 0.7491], ["O", 0.8466, 0.6102, 0.5981], ["B", 0.8751, 0.6833, 0.8521], ["O", 0.7952, 0.1222, 0.6615], ["O", 0.2612, 0.0645, 0.3245], ["O", 0.8297, 0.6681, 0.4906], ["B", 0.8486, 0.5059, 0.7928], ["O", 0.9954, 0.9552, 0.5689], ["O", 0.8967, 0.7448, 0.8993], ["B", 0.2774, 0.5968, 0.8577], ["O", 0.111, 0.6457, 0.2314], ["B", 0.3783, 0.7862, 0.356], ["B", 0.8193, 0.7819, 0.4756], ["O", 0.8915, 0.4105, 0.7874], ["O", 0.8018, 0.5414, 0.3522], ["O", 0.4887, 0.3636, 0.505], ["O", 0.8917, 0.3369, 0.311], ["B", 0.0164, 0.8562, 0.4223], ["B", 0.8976, 0.8517, 0.8709], ["B", 0.4356, 0.7353, 0.3001], ["O", 0.8727, 0.9556, 0.7302], ["B", 0.6018, 0.6923, 0.2592], ["O", 0.1756, 0.5394, 0.7536], ["O", 0.3565, 0.147, 0.8001], ["O", 0.9146, 0.9751, 0.8861], ["O", 0.192, 0.6347, 0.8346], ["O", 0.6432, 0.4084, 0.5726], ["B", 0.8254, 0.5923, 0.7076], ["O", 0.3505, 0.6622, 0.8988], ["Ti", 0.5947, 0.1223, 0.5856], ["B", 0.2763, 0.4294, 0.6158], ["B", 0.2823, 0.0243, 0.484], ["O", 0.1982, 0.4871, 0.5997], ["O", 0.312, 0.923, 0.4693], ["B", 0.7271, 0.1927, 0.6787], ["B", 0.0364, 0.513, 0.4532], ["O", 0.4617, 0.7371, 0.7901], ["Ti", 0.8224, 0.1695, 0.2801], ["O", 0.2774, 0.0938, 0.8833], ["B", 0.1671, 0.6316, 0.7849], ["O", 0.4834, 0.7078, 0.2588], ["B", 0.2571, 0.5003, 0.4613], ["O", 0.407, 0.0617, 0.2597], ["B", 0.8913, 0.968, 0.332], ["B", 0.6976, 0.9071, 0.5016], ["O", 0.8984, 0.5513, 0.6774], ["B", 0.9338, 0.6487, 0.4707], ["O", 0.7753, 0.6763, 0.6906], ["O", 0.5011, 0.9336, 0.5946], ["O", 0.5194, 0.0428, 0.4222], ["Ti", 0.8419, 0.4023, 0.364], ["O", 0.2264, 0.3198, 0.6478], ["B", 0.4657, 0.5119, 0.4219], ["O", 0.9559, 0.5439, 0.4848], ["O", 0.7071, 0.7918, 0.4908], ["O", 0.8185, 0.0345, 0.321], ["O", 0.1733, 0.558, 0.4634], ["O", 0.8114, 0.8972, 0.6251], ["O", 0.5127, 0.0538, 0.3352], ["B", 0.0678, 0.4636, 0.6131], ["O", 0.0803, 0.0793, 0.7773], ["B", 0.1312, 0.4039, 0.7434], ["O", 0.2083, 0.911, 0.8235], ["O", 0.8146, 0.0379, 0.4983], ["O", 0.5745, 0.776, 0.7058], ["B", 0.5195, 0.8424, 0.5653], ["O", 0.5737, 0.8909, 0.5187], ["B", 0.0832, 0.0277, 0.2307], ["B", 0.847, 0.8027, 0.2279], ["B", 0.2793, 0.0363, 0.2766], ["O", 0.3307, 0.8185, 0.3963], ["O", 0.1752, 0.9787, 0.5179], ["B", 0.1606, 0.061, 0.7414], ["O", 0.1343, 0.7251, 0.7644], ["B", 0.2233, 0.2783, 0.6952], ["O", 0.1199, 0.16, 0.5183], ["B", 0.9004, 0.0731, 0.8577], ["O", 0.4746, 0.4223, 0.8261], ["O", 0.4866, 0.1761, 0.551], ["O", 0.6054, 0.5992, 0.292], ["B", 0.9128, 0.1985, 0.6334], ["B", 0.711, 0.5497, 0.5825], ["O", 0.8714, 0.6956, 0.2353], ["O", 0.919, 0.8821, 0.4446], ["B", 0.2814, 0.0524, 0.836], ["O", 0.7094, 0.7763, 0.2291], ["B", 0.384, 0.4534, 0.8344], ["O", 0.0162, 0.7349, 0.4329], ["O", 0.4881, 0.7147, 0.5825], ["O", 0.9808, 0.2741, 0.5111], ["O", 0.1665, 0.974, 0.245], ["O", 0.9657, 0.3398, 0.6329], ["O", 0.9438, 0.2023, 0.2312], ["B", 0.5232, 0.0818, 0.2851], ["B", 0.9245, 0.5744, 0.6271], ["O", 0.4975, 0.7742, 0.3471], ["O", 0.0359, 0.5671, 0.6075], ["O", 0.2276, 0.3637, 0.733], ["O", 0.8664, 0.0488, 0.8085], ["O", 0.6308, 0.1961, 0.6482], ["O", 0.1184, 0.9485, 0.3917], ["B", 0.9397, 0.0265, 0.7727], ["O", 0.0363, 0.0451, 0.3295], ["Ti", 0.7085, 0.6393, 0.3476], ["O", 0.9766, 0.4428, 0.4103], ["B", 0.1359, 0.0189, 0.3487], ["O", 0.7552, 0.255, 0.724], ["B", 0.5357, 0.3165, 0.5429], ["B", 0.3889, 0.928, 0.4292], ["O", 0.5939, 0.5965, 0.4007], ["B", 0.087, 0.2564, 0.2269], ["O", 0.8622, 0.5602, 0.8398], ["B", 0.0975, 0.035, 0.5351], ["O", 0.1441, 0.1702, 0.226], ["O", 0.9443, 0.9417, 0.2207], ["O", 0.97, 0.1364, 0.6054], ["O", 0.9908, 0.3048, 0.7385], ["O", 0.2159, 0.1524, 0.7026], ["O", 0.9147, 0.19, 0.8791], ["B", 0.5723, 0.1156, 0.3793], ["O", 0.22, 0.3766, 0.4847], ["B", 0.1018, 0.2682, 0.505], ["O", 0.8002, 0.5541, 0.756], ["O", 0.1617, 0.9378, 0.7387], ["Ti", 0.7591, 0.8294, 0.6869], ["B", 0.8789, 0.3231, 0.7494], ["H", 0.1733, 0.6831, 0.2599], ["H", 0.9664, 0.7107, 0.2334], ["H", 0.1337, 0.4542, 0.2256], ["H", 0.1685, 0.7001, 0.2039], ["H", 0.2174, 0.0183, 0.9052], ["H", 0.9349, 0.1942, 0.9141], ["H", 0.3427, 0.7433, 0.9072], ["H", 0.4057, 0.2454, 0.811]]}, "definitions": "The barrier for holes is the channel's valence edge less the insulator's, and that for electrons is the insulator's conduction edge less the channel's. By our own rule, the glass's valence edge passes over one filled level for every 20 anions, which in oxides usually puts it 0.2 to 0.7 eV under the highest, and with nitrogen can put it further. Its conduction edge passes over up to as many empty levels that are spread over fewer than ten atoms.", "run_times": ["r²SCAN and HSE06 on the channel in our DFT code, 2 runs (3 to 12 atoms): 8 to 30 s each on 16 vCPUs (AMD EPYC, Intel Xeon).", "melt, quench and vibrations of the glass with PET-MAD, 6 runs (130 atoms): 2,050 to 2,421 s each on 4 vCPUs (Intel Xeon).", "r²SCAN relaxation of the glass in our DFT code, 6 runs (130 atoms): 234 to 874 s each on 16 vCPUs (AMD EPYC).", "levels of the glass in our DFT code, once with HSE06 and twice with dielectric-dependent PBE0, 6 runs (130 atoms): 256 to 439 s each on 16 vCPUs (AMD EPYC).", "melt and quench of the film with PET-MAD, 16 runs (152 atoms): 2,511 to 3,055 s each on 4 vCPUs (AMD EPYC).", "relaxation of the sheet on the film with PET-MAD and D3, 16 runs (188 atoms): 616 to 870 s each on 4 vCPUs (AMD EPYC).", "r²SCAN+rVV10 relaxation of the stack in our DFT code, 16 runs (188 atoms): 75 to 127 s each on 16 vCPUs (AMD EPYC, Intel Xeon)."]}